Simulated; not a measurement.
{"formula": "Mg5Bi2", "space_group": "C2/c", "property": "orbital make-up of the electronic states", "method": {"name": "r²SCAN+rVV10, with Löwdin's projections of the states", "program": "our DFT code", "known_error": "In our tests on 61 crystals, our DFT code and VASP agreed within 0.05 eV on a centre and 1 point on a share nine times in ten, but another choice of orbitals often changes a share by 10 to 60% of itself, and typically moves a centre by 0.1 eV, or by 0.3 for an early metal's d and 0.7 for a metal's p."}, "notes": ["Our DFT code projects the states on free atoms' orbitals, made orthogonal by Löwdin's method, and our own script averages over energy, so counts and shares are approximate.", "A shell's centre is the mean energy of the middle 80% of its filled states, over all its element's atoms, and its marks are the means around their 10% and 90% points. Its count includes its share of the bonds, so a formally empty shell has one too.", "Energies are from the Fermi level, and states are counted down to −17 eV. A shell may have gaps between its marks, so its centre is a mean and needn't be a level. Weight in a distant band can pull a mark far out, and the centre too.", "Densities of states are of both spins, and are converged to about 5%, except beside narrow peaks and in dips. Those at the Fermi level are averaged over about 0.1 eV, so beside a steep edge they take in its tail.", "These states are calculated without spin–orbit coupling, which would split Bi 6p."], "caution": "Some of these results are doubtful; see the notes after them.", "structure": {"cell": {"a": 16.26, "b": 5.546, "c": 7.775, "beta": 90.58}, "sites": [["Mg", "4e", 0, 0.188, 0.25], ["Mg", "8f", 0.1525, 0.1782, 0.9691], ["Mg", "8f", 0.2206, 0.3511, 0.3181], ["Bi", "8f", 0.0927, 0.3046, 0.5967]], "relaxed_in": "r²SCAN+rVV10", "starting_structure": "a calculated one from the Alexandria database"}, "values": {"filled_shells": {"Bi 6s": {"electrons_per_atom": 1.9, "centre_eV": -11.4, "lower_mark_eV": -12.0, "upper_mark_eV": -7.5}, "Bi 6p": {"electrons_per_atom": 4.5, "centre_eV": -3.08, "lower_mark_eV": -5.2, "upper_mark_eV": -1.1}}, "states_at_the_fermi_level_per_eV_per_atom": 0.38, "mean_states_per_eV_per_atom_in_ranges_from_the_fermi_level": {"−1.5 to 0 eV": 0.32, "−0.3 to 0 eV": 0.36, "0 to 0.3 eV": 0.41, "0 to 1.5 eV": 0.45}, "shares_at_the_fermi_level_percent": {"Bi 6p": 27, "Bi 6s": 2, "the rest": 72}, "states_at_the_fermi_level_per_eV_per_atom_of_its_element": {"Bi 6s": 0.021, "Bi 6p": 0.36}}, "ground_state": {"method": "r²SCAN+rVV10", "program": "our DFT code", "energy_above_hull_meV_per_atom": 146, "magnetic_order": "none"}, "notes_on_the_results": {"notes": ["Within 1.5 eV of the Fermi level the density of states, per eV and atom and averaged over about 0.1 eV, is highest (0.49) at +1.15 eV. Within 1.5 eV of the Fermi level it is lowest (0.25) at −1.35 eV.", "The rest of the states lies in shells that aren't named, such as most elements' outer s, or in no orbital, as between the atoms. At the Fermi level it is so large that the named shells are a poor description. Most metals' empty p shells aren't projected on, so their neighbours' counts and shares take in part of that weight."]}, "run_times": {"this_property": ["Our DFT code, r²SCAN+rVV10 single point with density of states (14 atoms, 245 k-points, 1,521-point k-mesh for the density of states): 43 s on 16 vCPUs (AMD EPYC)."]}}